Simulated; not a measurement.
{"formula": "Sr3Au2Si4", "space_group": "C2/m", "property": "Bader charges", "method": {"name": "r²SCAN, with Bader's analysis of the density", "program": "our DFT code", "known_error": "In our tests on over 100 crystals, our DFT code's and VASP's mean charges of an element differed by 0.01 e in the median, and by about 0.3 e at most, in perchlorates, where our DFT code's match a calculation with all the electrons."}, "notes": ["Sites are numbered by element in the order of the structure's list, and are given only where an element's atoms differ by 0.05 e or more.", "A Bader charge is not an oxidation state: in a salt it's usually smaller, and in an alloy it also counts how the atoms share the space.", "Our own script averages the atoms' charges, and gives any maximum of the density on a bond between two like atoms of a non-metal or metalloid to those atoms.", "Electrons between the atoms, as in an electride, count as an atom's unless the density has a maximum there.", "The values leave out spin–orbit coupling."], "values": {"mean_charges_e": {"Sr": 1.42, "Au": -1.39, "Si": -0.37}, "charges_of_unlike_sites_e": {"Si1": -0.24, "Si2": -0.5}, "mean_basin_volumes_Å3": {"Sr": 19.3, "Au": 30.7, "Si": 24.2}}, "structure": {"cell": {"a": 11.906, "b": 4.183, "c": 8.726, "beta": 96.27}, "sites": [["Sr", "2a", 0, 0, 0], ["Sr", "4i", 0.3332, 0, 0.3333], ["Au", "4i", 0.3902, 0, 0.7213], ["Si", "4i", 0.0519, 0, 0.3935], ["Si", "4i", 0.2786, 0, 0.9415]], "relaxed_in": "r²SCAN", "starting_structure": "a calculated one from the Alexandria database"}, "ground_state": {"method": "r²SCAN", "program": "our DFT code", "energy_above_hull_meV_per_atom": 27, "magnetic_order": "none"}, "run_times": {"this_property": ["Our DFT code, r²SCAN single point with Bader charges (9 atoms, 432 k-points): 11 s on 16 vCPUs (AMD EPYC)."]}}